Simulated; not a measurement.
{"material": "an amorphous solid of 20.3% PbO, 5.2% Bi₂O₃, 4.9% Al₂O₃, 69.6% SiO₂ by moles", "nominal_atomic_percent": {"Al": 3.27, "Bi": 3.44, "O": 63.29, "Pb": 6.77, "Si": 23.22}, "how_its_cells_were_made": "The learned potential PET-MAD-S 1.6 cooled 6 melts of about 99 atoms (starting temperature 4000 to 4200 K) at 88 to 93 K/ps, with its pressure corrected to DFT's, to 45% of their starting temperature, and then to 300 K in a few ps. VASP, in r²SCAN+rVV10 without spin, then relaxed each glass's atoms and volume at 0 K. Springs kept the hot anions from pairing. So fast a quench leaves more disorder than a real glass has, and the composition may really crystallise or unmix.", "cell": "Number 4 of 6. One cell's values scatter about the glass's.", "atoms_in_the_cell": {"Al": 3, "Bi": 3, "O": 62, "Pb": 7, "Si": 23}, "structure": {"method": "A learned potential's quench, last relaxed in r²SCAN+rVV10 by our DFT code.", "cubic_cell_side_angstrom": 11.399, "positions_angstrom": {"Al": [[2.37, 1.98, 9.69], [8.88, 7.8, 11.34], [4.33, 0.52, 4.41]], "Bi": [[11.22, 0.87, 6.92], [2.92, 3.01, 6.51], [10.95, 3.8, 4.79]], "O": [[1.96, 2.06, 8.0], [11.2, 10.35, 11.22], [10.07, 11.13, 2.93], [2.31, 6.97, 3.08], [7.13, 9.04, 11.4], [0.46, 9.38, 8.96], [10.44, 2.41, 3.29], [0.03, 5.32, 7.1], [10.01, 8.66, 3.96], [0.94, 1.12, 10.2], [1.54, 4.56, 4.02], [10.07, 6.23, 2.74], [5.66, 11.08, 11.35], [6.95, 4.35, 0.25], [2.83, 5.03, 7.83], [0.77, 2.36, 5.68], [3.01, 6.23, 5.51], [6.83, 10.36, 2.24], [0.43, 7.48, 1.25], [5.62, 2.13, 0.74], [2.73, 6.32, 10.52], [3.58, 11.16, 3.01], [3.83, 1.29, 10.3], [0.46, 6.77, 4.97], [3.44, 9.11, 5.15], [4.39, 4.42, 1.0], [6.34, 3.7, 2.75], [7.27, 1.28, 3.47], [1.55, 9.96, 6.76], [2.34, 3.6, 10.39], [9.87, 11.16, 9.06], [10.87, 8.06, 6.95], [9.58, 8.67, 10.04], [4.36, 7.24, 7.62], [8.3, 0.03, 0.32], [2.91, 8.31, 0.93], [8.22, 10.42, 4.57], [9.36, 6.19, 5.79], [1.54, 9.47, 2.74], [6.85, 1.28, 6.92], [4.13, 9.96, 7.53], [3.43, 8.75, 9.71], [7.35, 3.38, 7.86], [11.12, 1.24, 1.06], [4.69, 2.74, 7.87], [8.98, 8.3, 1.59], [5.69, 10.79, 4.47], [2.02, 11.31, 0.9], [9.46, 2.25, 6.45], [4.95, 2.14, 4.37], [1.1, 0.67, 3.21], [5.05, 7.36, 11.15], [3.28, 0.34, 5.79], [6.37, 1.6, 9.63], [7.55, 6.91, 10.38], [10.66, 10.83, 5.49], [1.85, 7.49, 7.66], [7.31, 3.27, 5.16], [7.71, 7.26, 3.65], [0.4, 4.83, 1.08], [5.96, 8.66, 9.02], [9.82, 6.24, 0.08]], "Pb": [[4.69, 8.87, 3.42], [9.13, 1.37, 10.34], [8.43, 4.83, 10.19], [7.28, 6.27, 5.48], [2.17, 3.55, 1.45], [4.32, 4.72, 10.04], [0.91, 5.25, 9.41]], "Si": [[3.0, 6.48, 7.11], [6.44, 2.6, 3.93], [9.81, 10.23, 4.27], [10.55, 9.88, 9.79], [7.04, 10.55, 0.64], [7.89, 2.52, 6.52], [5.83, 3.7, 1.19], [9.16, 7.61, 3.02], [10.97, 1.05, 2.69], [6.15, 2.2, 8.12], [0.81, 8.74, 7.54], [10.84, 6.57, 6.27], [0.66, 0.27, 0.11], [4.44, 8.68, 8.43], [7.07, 11.09, 3.68], [3.45, 7.69, 10.93], [10.9, 6.11, 1.32], [1.81, 6.11, 4.39], [2.07, 10.99, 2.49], [5.3, 1.18, 10.86], [1.72, 8.04, 2.0], [6.36, 7.99, 10.43], [3.11, 10.19, 6.27]]}}, "density": {"method": "The volume that VASP's r²SCAN+rVV10 gave after the learned potential's quench.", "known_error": "It was 4% from the measured density (root mean square) in 45 oxide glasses and dense films.", "g_per_cm3": 4.26}, "thermal_conductivity": {"method": "Calculated by the harmonic theory of Allen and Feldman, in r²SCAN+rVV10 without spin, by our plane-wave PAW DFT code. That relaxed the cell's atoms again at its volume, to 0.003 eV/Å, and found its force constants by perturbation theory, at 500 eV and Γ. They were interpolated to 4×4×4 wavevectors, with the long-ranged forces of the Born charges. A mode's diffusivity sums its couplings to the others by the heat flux, and we gave that sum's delta function a Gaussian's standard deviation of 1.4 meV, which is four spacings of the lower half of the modes. The modes have Bose–Einstein statistics, and the structure is frozen at every temperature. Anharmonicity, the long free paths of sound waves, any electrons' heat and a film's interfaces are left out.", "known_error": "It usually reads low, and it failed its check on films. For about 55 bulk oxide glasses at room temperature, it gave a median 0.8 of the measured value, and 0.65 to 1.1 for eight in ten. About a quarter of those were measured as diffusivities, which we multiplied by our own heat capacities. For 19 oxide and nitride films the median was 0.8 too, but that range was 0.5 to 1.6, and it predicted the changes between one laboratory's films no better than assuming none. In–Zn and In–Ga–Zn oxides read 0.45 to 0.75, and no oxide of Hf or Zr could be checked. Other temperatures are nearly unchecked, and the cold values can be much lower still, as Si₃N₄'s was at 100 K.", "at_300_k_w_per_m_k": 0.533, "along_x_y_and_z_at_300_k_w_per_m_k": [0.55, 0.377, 0.671], "by_temperature_w_per_m_k": {"100 K": 0.286, "150 K": 0.381, "200 K": 0.447, "250 K": 0.496, "300 K": 0.533, "400 K": 0.585, "500 K": 0.618, "600 K": 0.641}}, "dielectric_response": {"method": "Perturbation theory in r²SCAN+rVV10 by our DFT code, on a shifted 2×2×2 mesh, with the ions' part from the harmonic modes at Γ. One soft mode can dominate that part in a cell.", "known_error": "These weren't themselves checked against measurements. In 356 oxide cells both constants were a median 2% above those of a method in VASP, whose static constant erred by about 25% against measured oxides. That one was 1.6 to 1.8 times too high for five of nine films with much La or Zr, and only 0.4 to 0.6 of the four highest measured constants, those of Nb₂O₅, SrTa₂O₆, LaLuO₃ and a bismuth borate.", "electronic_dielectric_constant": 2.87, "static_dielectric_constant": 9.72, "mean_born_charges_e": {"Al": 2.71, "Bi": 3.7, "O": -1.83, "Pb": 2.63, "Si": 3.3}}, "run_times": ["r²SCAN+rVV10 relaxation, perturbation theory with a field and Allen–Feldman sums in our DFT code (98 atoms): 563 s on 16 vCPUs (AMD EPYC)."]}